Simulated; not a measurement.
{"formula": "TaVO5", "space_group": "P2_1/c", "property": "point defect", "of": {"defect": "O vacancy", "site": ["O", "4e", 0.0054, 0.5197, 0.2604]}, "method": {"name": "r²SCAN supercell at one k-point, searched from several starting structures in PBEsol, corrected for its size, and set against HSE06's band edges", "program": "VASP 6.6.1, with our DFT code for the band edges and the permittivity, and pydefect 0.10.1 for the correction", "known_error": "Seven anion vacancies' levels were 0.6 eV from measured ones on average; formation energies were 0.5 eV off for Schottky and Frenkel pairs, nearly all in halides, and a like calculation of neutral oxygen vacancies was 0.8 eV off."}, "notes": ["In such a compound of Ta and V, HSE06's gap may be too wide as well as too narrow, and the levels' depths err with it. The edges' error also passes into the formation energies of charged states, and of those with a shallow or localised carrier.", "The remaining notes are on the crystal's structure and ground state.", "In our tests on thirteen oxides of pentavalent V, the gap in r²SCAN was from 13% narrower than the measured one to 30% wider, and more often wider."], "caution": "Some of these results are doubtful; see the notes after them.", "structure": {"cell": {"a": 13.778, "b": 5.53, "c": 13.901, "beta": 120.34}, "sites": [["Ta", "4e", 0.0587, 0.2472, 0.3578], ["Ta", "4e", 0.4413, 0.7486, 0.7991], ["V", "4e", 0.1544, 0.7406, 0.562], ["V", "4e", 0.3457, 0.2424, 0.9076], ["O", "4e", 0.0054, 0.5197, 0.2604], ["O", "4e", 0.0768, 0.7452, 0.1268], ["O", "4e", 0.1194, 0.5251, 0.9724], ["O", "4e", 0.128, 0.0237, 0.9925], ["O", "4e", 0.2045, 0.248, 0.3654], ["O", "4e", 0.2953, 0.7425, 0.1611], ["O", "4e", 0.3749, 0.522, 0.3669], ["O", "4e", 0.378, 0.0234, 0.3509], ["O", "4e", 0.423, 0.2371, 0.5499], ["O", "4e", 0.4971, 0.0192, 0.757]], "relaxed_in": "r²SCAN", "starting_structure": "a calculated one from the Materials Project"}, "values": {"host_band_gap_eV": 3.6, "stable_charges": [2, 1, 0], "further_charges_may_be_stable": true, "transition_levels": [{"charges": "+2/+1", "above_valence_band_eV": 3.03, "below_conduction_band_eV": 0.58, "kind": "electron localised at the defect"}, {"charges": "+1/0", "above_valence_band_eV": null, "below_conduction_band_eV": null}], "formation_energy_with_fermi_level_at_valence_band_top_eV": {"+2": -3.94, "+1": -0.91, "0": null}, "formation_energy_with_fermi_level_in_mid_gap_eV": -0.33, "growth_for_these_energies": {"favours_the_defect": "most", "chemical_potentials_from_elements_at_0_K_eV": {"O": -2.13}, "in_equilibrium_with": ["solid Ta₉VO₂₅ from the Materials Project", "solid V₆O₁₁ from the Materials Project"]}, "opposite_growth": {"chemical_potentials_from_elements_at_0_K_eV": {"O": -1.1}, "in_equilibrium_with": ["O₂ gas at 1000 K and 1 bar"], "adds_to_formation_energy_eV": 1.03}, "unpaired_electrons": {"+2": 0, "+1": 1}, "capture_of_a_carrier": {"charge_before": 1, "captures": "hole", "zero_phonon_line_eV": 3.03, "relaxation_energy_eV": 1.03, "mean_phonon_energy_meV": 98, "huang_rhys_factor": 10.5, "classical_barrier_to_nonradiative_capture_eV": 0.97, "emission_peak_if_radiative_eV": 2.0, "emission_width_at_300_K_eV": 0.76}}, "ground_state": {"method": "r²SCAN", "program": "our DFT code", "energy_above_hull_meV_per_atom": 0, "magnetic_order": "none"}, "notes_on_the_results": {"notes": ["Charges from +2 to 0 were calculated, in a supercell of 112 atoms whose images lie 11.1 Å apart. There, at one mean-value k-point, away from Γ, VASP relaxed seven defect structures with PBEsol, and then, with r²SCAN, the best at each charge that the defect held. A relaxation stops, often at its first step in the second functional, once it is predicted to gain under 4 meV more in the first or 8 meV in the second, and that gain is counted. One that runs out of steps may have up to 50 meV left. The size correction (after Kumagai and Oba) uses a static permittivity of 25 to 44 by axis. Of three sites it is on the one that is lowest at a charge of +2, by 0.95 and 1.62 eV in PBEsol. Its other charges were started only there, and on another site its levels may differ. Of the ten sites that O has, only three were calculated.", "Aligned by the mean electrostatic potential, HSE06's valence-band top lies 0.67 eV below r²SCAN's, and its conduction-band bottom 0.35 eV above r²SCAN's, whose gap is 2.58 eV with the supercell's settings. These values leave out spin–orbit coupling, which hardly changes the ground state's gap. Unless it is said below, a deep level stays put while those edges move, so its depth changes by that edge's shift.", "At the level (+2/+1) the electron is localised on a single V (one with 4 O neighbours). Its energy is taken from the orbital that it fills, in the distorted cell with that orbital empty, since r²SCAN would spread it out, and moves with the conduction-band bottom from r²SCAN to HSE06. The level (+1/0) isn't given: a further electron may well be held like the one before it, but this method can't show how deeply. It isn't known whether the defect can turn negative.", "At a charge of +2, its 2 nearest Ta (at first 1.90 Å away) move about 0.45 Å outwards. At a charge of +1 the defect has the localised electron. 71% of its orbital is on one V. The V's 4 bonds to O, of 1.68 to 1.78 Å, lengthen by between 0.03 and 0.06 Å.", "At a charge of +1 the defect can capture a hole from the valence-band top, which frees 3.03 eV. The atoms then move, by 2.2 amu^½ Å in mass-weighted distance, and give 1.03 eV to phonons, so the emission peaks at 2.00 eV. Of that relaxation, 0.36 eV is the correction for the cell's size, mostly for the ions' polarisation beyond it. The motion and its forces are only those within the cell. By the forces that set off that motion, the phonons' mean energy is 98 meV, and so the Huang–Rhys factor is 10. That makes the band 0.75 eV wide at half its height in the cold, and 0.76 eV at 300 K. The two states' parabolas cross 0.97 eV up, which is the classical barrier to capture without light. Any error in HSE06's gap passes into these energies. Stiff modes rule the phonons' mean energy, so the Huang–Rhys factor is a lower bound. The hole is taken from its band's edge, though by this method it first traps itself in this crystal, by 0.56 eV, which would lower the zero-phonon line by as much. In our tests in GaN, this method's emission peaks were 0.15 to 0.9 eV too low.", "By this method an electron also traps itself in the perfect crystal, by 0.20 eV, so no more than the rest of its depth binds it to the defect.", "These numbers aren't settled, and are only for information. With the Fermi level at the valence-band top, the formation energy came out at 2.68 eV or less at a charge of 0. A bound isn't a run's energy, but that of the next charge with a weakly bound carrier added.", "O₂ is taken as no richer than at 1000 K and 1 bar, and all else is at 0 K. With the Fermi level less than 1.97 eV above the valence-band top its energy is below zero, so it would form until it had pushed the Fermi level back."]}, "run_times": {"this_property": ["Our DFT code, HSE06 single point (56 atoms, 8 k-points): 3.6 min on 32 vCPUs (AMD EPYC).", "Our DFT code, r²SCAN single point with band energies (56 atoms, 30 k-points, bands at 4 k-points): 22 s on 16 vCPUs (AMD EPYC).", "Our DFT code, r²SCAN DFPT Γ-point phonons, permittivity and Born charges with their ground state (56 atoms, 16 k-points, further k-points of its own for the field's response): 8.1 min on 16 vCPUs (AMD EPYC).", "pydefect, finite-size charge corrections, 9 runs: 2 to 5 s each on 4 vCPUs (Intel Xeon), summing to 22 s.", "Its runs, timed or not, include those on the perfect crystal, and any on an element, but not those behind its hull of competing phases."]}}